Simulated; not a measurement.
{"formula": "CeRuSi2", "space_group": "P2_1/m", "property": "magnetic ground state among collinear orders", "method": {"name": "r²SCAN", "program": "dft", "known_error": "On compounds of Ce, Yb and the actinides in our tests, it told rightly whether a magnet has a net moment or is an antiferromagnet in 29 of 41, and gave moments to 30 of 43 that have no magnetic order."}, "notes": ["The moments are spins alone, and a site's is that within a sphere whose radius is about 0.4 of its atom's shortest bond.", "r²SCAN leaves the 4f electron of trivalent Ce at the Fermi level, which can make an insulator a metal. A partly filled 4f shell has several states in r²SCAN, and a calculation can end in one that is up to 0.1 eV per atom above the lowest.", "r²SCAN can give a metal moments that are too large, or that the real one lacks, and can choose the wrong order.", "The moment on Ce is the spin alone, without the orbital moment, which opposes the spin and is usually larger."], "caution": "Some of these results are doubtful; see the notes after them.", "structure": {"cell": {"a": 4.459, "b": 4.106, "c": 8.271, "beta": 102.77}, "sites": [["Ce", "2e", 0.0929, 0.25, 0.2021], ["Ru", "2e", 0.385, 0.25, 0.6126], ["Si", "2e", 0.4632, 0.25, 0.9086], ["Si", "2e", 0.8327, 0.25, 0.506]], "relaxed_in": "r²SCAN", "starting_structure": "a calculated one from the Materials Project"}, "values": {"magnetic_order": "antiferromagnetic", "kind_of_order_is_decided_in_this_method": true, "net_moment_μB_per_formula_unit": 0.0, "site_moments_μB": {"Ce": [0.81, -0.81]}, "list_of_orders": [{"order": "the ground state's order (spins opposed in all of the Ce–Ce pairs at 3.83 Å, all at 4.47 Å and none at 5.59 Å)", "energy_meV_per_magnetic_atom": -20}, {"order": "spins opposed in all of the Ce–Ce pairs at 3.83 Å, all at 4.47 Å and all at 5.59 Å", "energy_meV_per_magnetic_atom": -18.9}, {"order": "spins opposed in none of the Ce–Ce pairs at 3.83 Å, all at 4.47 Å and all at 5.59 Å", "energy_meV_per_magnetic_atom": -11.4}, {"order": "spins opposed in none of the Ce–Ce pairs at 3.83 Å, all at 4.47 Å and none at 5.59 Å", "energy_meV_per_magnetic_atom": -8.8}, {"order": "parallel spins", "energy_meV_per_magnetic_atom": 0}]}, "measured": ["The measured magnetic order of its Ce atoms is ferromagnetic, down to 4.2 K, by magnetisation and muon spectroscopy, on a polycrystal (Nikiforov et al., arXiv:1204.4903, 2012).", "A real order can be non-collinear, or repeat over a longer distance than any of the few arrangements that are calculated.", "Measured: saturation moment per atom 0.0525 μB (monoclinic NdRuSi2-type, SQUID magnetometry)."], "ground_state": {"method": "r²SCAN", "program": "dft", "energy_above_hull_meV_per_atom": 0}, "notes_on_the_results": {"notes": ["By their coarse meshes of k-points, the list's energies can be several meV off.", "Spins are opposed in all of the Ce–Ce pairs at 3.85 Å and in none at 4.11 Å. The spins form (101) layers 1.4 to 2.1 Å apart, two up and two down.", "This is the lowest state found from 11 collinear starts. The list's distances and energies, per Ce, are from rougher runs with fewer k-points, on the structure relaxed from parallel spins. With the two compared states relaxed and with the full k-points, this state lies 21 meV per Ce below parallel spins. The list leaves out further states, from −3.7 up."]}}